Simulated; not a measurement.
{"formula": "ZnGeN2", "space_group": "P2_1/c", "property": "relaxed structure and formation energy", "method": {"name": "r²SCAN", "program": "dft", "known_error": "On compounds other than oxides and halides in our tests, it missed measured formation enthalpies by 0.06 eV per atom and volumes by 1.6% on average. Its competing phases and elements may have used any of our builds. Put on one zero, their energies agreed within 0.13 meV per atom in nine of ten, but about one magnetic run in fifty ended in another state."}, "notes": ["A learned potential took the relaxation's first steps, and DFT finished it. No distortion of lower symmetry was looked for, except any that an order of spins or orbitals brings, so the crystal may be unstable against one.", "The hull is built from a list of measured and predicted phases of these elements, in the same method. Most of those were relaxed by a learned potential and then loosely by DFT, which in a few left the potential's cell as it was.", "A label such as N1 counts that element's sites, in the structure's order.", "The formation energy is relative to hcp Zn, diamond Ge and N₂ molecules.", "The relaxed crystal is itself among the listed phases, one from the Materials Project.", "The gap in r²SCAN is typically 20 to 30% too narrow, by our tests."], "structure": {"cell": {"a": 5.477, "b": 6.381, "c": 5.47, "beta": 91.22}, "sites": [["Zn", "4e", 0.1751, 0.1325, 0.4063], ["Ge", "4e", 0.3327, 0.6373, 0.4156], ["N", "4e", 0.2038, 0.6468, 0.101], ["N", "4e", 0.3206, 0.1218, 0.0766]], "relaxed_in": "r²SCAN", "before_relaxation": {"source": "a calculated one from the Alexandria database", "space_group": "P2_1/c", "cell": {"a": 5.554, "b": 6.454, "c": 5.53, "beta": 91.27}, "sites": [["Zn", "4e", 0.176, 0.1326, 0.4059], ["Ge", "4e", 0.3325, 0.6373, 0.4156], ["N", "4e", 0.2026, 0.6472, 0.1011], ["N", "4e", 0.3219, 0.1218, 0.0764]]}}, "values": {"formation_energy_eV_per_atom": -0.255, "energy_above_hull_meV_per_atom": 81, "cohesive_energy_eV_per_atom": 3.99, "band_gap_eV": 2.06, "gap_is_direct": true, "least_direct_gap_eV": 2.06, "density_g_per_cm3": 5.77, "volume_Å3_per_atom": 11.95, "magnetic_order": "none", "dimensions_of_bonding": 3, "is_polar": false, "nearest_neighbours_Å": {"Ge–N": 1.85, "Zn–N": 1.98}, "neighbours": {"Zn": "4 N (1 at 1.98, 1 at 1.99 and 2 at 2.08 Å) [ZnN₄ tetrahedron, angles 96 to 114°]", "Ge": "4 N at 1.85 to 1.90 Å and 1 Ge at 2.68 Å [GeN₄ tetrahedron, angles 89 to 117°]", "N1": "2 Ge at 1.85 and 1.86 Å (113° apart) and 2 Zn at 2.08 Å", "N2": "2 Ge at 1.87 and 1.90 Å and 2 Zn at 1.98 and 1.99 Å"}, "shortest_distances_of_other_pairs_Å": {"Zn–Zn": 2.77, "Zn–Ge": 3.2}, "lowest_mixture_of_other_formulas": [{"formula": "Ge3N4", "space_group": "P6_3/m", "share_of_atoms": 0.583, "formation_energy_eV_per_atom": -0.164, "structure_is_from": "the Materials Project"}, {"formula": "Zn3N2", "space_group": "Ia-3", "share_of_atoms": 0.417, "formation_energy_eV_per_atom": -0.029, "structure_is_from": "the Materials Project"}], "energy_above_that_mixture_meV_per_atom": -147}, "measured": ["Measured on ZnGeN2 (Pna21): band gap 3.2 eV (powder, diffuse reflectance at room temperature).", "Measured on ZnGeN2 (Pna21): band gap 3.2 eV.", "Measured on ZnGeN2 (Pna21): band gap 3.3 eV (approximate value).", "Measured on ZnGeN2 (orthorhombic, Pna21): band gap 3.3 eV (direct).", "Measured on ZnGeN2 (Pna21): band gap 3.4 eV (direct).", "Measured on ZnGeN2 (Pna21): volume 11.40 Å³/atom (diffraction)."], "notes_on_the_results": {"notes": ["Through its 4 N, Zn shares an edge with 1 Zn, and corners with 2 Zn (Zn–N–Zn 104°) and 8 Ge. Through its 4 N, Ge shares an edge with 1 Ge, and corners with 8 Zn and 2 Ge (Ge–N–Ge 113°).", "The crystal lies 81 meV per atom above another structure of this formula, a measured one (COD 1528213) in space group Pna2_1. That structure has a formation energy of −0.336 eV per atom and 11.3 Å³ per atom, and is listed with 16 atoms in its primitive cell. On its own mesh of k-points, that structure's gap is 2.3 eV in r²SCAN.", "No moments survive from a start with parallel spins.", "The band gap is direct, at Γ."]}, "run_times": {"relaxation_and_ground_state": ["The learned potential PET-MAD, first guess at the structure, which DFT may not use (16 atoms): 17 s on 4 vCPUs (AMD EPYC).", "r²SCAN single point (16 atoms, 54 k-points, spin-polarised): 15 s on 4 vCPUs (AMD EPYC).", "r²SCAN single point (16 atoms, 200 k-points): 8 s on 16 vCPUs (AMD EPYC).", "r²SCAN relaxation (16 atoms, 54 k-points, 5 steps): 8 s on 16 vCPUs (AMD EPYC).", "r²SCAN single point with band energies (16 atoms, 54 k-points, bands at 129 k-points): 9 s on 16 vCPUs (AMD EPYC).", "r²SCAN single point with band energies, 3 runs (16 atoms, 54 k-points): from 10 s (bands at 5 k-points) to 10 s (bands at 15 k-points) on 4 vCPUs (AMD EPYC), summing to 30 s.", "Together these used 11 vCPU-minutes."]}}